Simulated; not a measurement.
{"formula": "LiTlPu2S4", "space_group": "Cmcm", "property": "refractive index and optical absorption", "method": {"name": "r²SCAN by independent particles, moved to HSE06's gap, without excitons, local fields, phonons or spin–orbit coupling", "program": "dft", "known_error": "We have no test on magnets, and in our tests on 54 other crystals with direct gaps over 1.2 eV, it missed the refractive index measured below the gap by 3% on average."}, "notes": ["Spin–orbit coupling, which is left out, splits a partly filled f shell, and may change the gap and this spectrum markedly.", "The onsets share the error of HSE06's gap. We have no test on such magnets, and in our tests on four magnetic dioxides of actinides HSE06 missed the measured gap by 0.3 eV on average.", "The remaining notes are on the crystal's structure and ground state.", "A partly filled 5f shell has several states in r²SCAN, and a calculation can end in one that is up to 0.1 eV per atom above the lowest, with another gap and another ranking of the magnetic orders.", "r²SCAN puts the filled 5f levels of plutonium too high and the empty ones too low, so the real gap may be much wider than r²SCAN's.", "With spin–orbit coupling a gap in r²SCAN is usually too narrow, so it needn't be nearer the real one than the gap without.", "r²SCAN can choose the wrong magnetic order, or give one to a crystal that really has none."], "caution": "Some of these results are doubtful; see the notes after them.", "values": {"refractive_index_at_long_wavelengths": 2.49, "electronic_permittivity": 6.2, "refractive_index_at_589_nm": 2.36, "refractive_index_at_589_nm_by_polarisation": {"along a": 2.42, "along b": 2.39, "along c": 2.53}, "birefringence_at_long_wavelengths": 0.208, "birefringence_at_589_nm": 0.137, "abbe_number": null, "onset_of_direct_absorption_at_1_per_μm_eV": 1.95, "onset_above_band_gap_eV": 0.0, "onset_of_direct_absorption_at_10_per_μm_eV": 2.01, "direct_absorption_at_589_nm_per_μm": 15, "efficiency_of_an_ideal_solar_cell_0.5_μm_thick_by_direct_absorption_percent": 23.8}, "structure": {"cell": {"a": 4.106, "b": 13.793, "c": 14.112}, "sites": [["Li", "4c", 0, 0.1676, 0.25], ["Tl", "4c", 0, 0.8979, 0.25], ["Pu", "8f", 0, 0.3682, 0.5587], ["S", "4a", 0, 0, 0], ["S", "4c", 0, 0.5738, 0.25], ["S", "8f", 0, 0.2577, 0.1073]], "relaxed_in": "r²SCAN", "starting_structure": "a calculated one from the Alexandria database"}, "ground_state": {"method": "r²SCAN", "program": "dft", "energy_above_hull_meV_per_atom": 16, "magnetic_order": "antiferromagnetic"}, "notes_on_the_results": {"notes": ["Every transition is moved up by 1.28 eV, which makes the least direct gap 1.95 eV, as in HSE06. That is also its band gap.", "The transition across r²SCAN's least direct gap is weak: its Kane energy 2|p|²/m is 0.06 eV, as a mean over polarisations (0.00 along a, 0.10 along b and 0.06 along c). That is summed over the 2 transitions within about 0.03 eV of the lowest. The first transition at that point whose mean Kane energy is 1 eV or more lies 2.84 eV higher. But absorption is strong just above that gap, so the transition across the least direct gap doesn't describe the edge.", "The polarisations' onsets lie close together: their spread, from where one reaches 1 per μm to where all do, is 0.03 eV.", "Up to 9 eV, the mean ε₂, smoothed by 0.1 eV, has peaks of 3.0 at 2.1 eV, 2.1 at 2.6 eV and 9.5 at 6.7 eV.", "Light of 589 nm lies above the direct gap, so the index there is the real part of a complex one, which we haven't tested and which can change fast with the wavelength. The mean index doesn't rise from 656 nm to 486, where it is 2.93 and 2.79, so it has no Abbe number.", "Sunlight (AM1.5G) offers 15.7 mA/cm² above the band gap of 1.95 eV, of which a film 500 nm thick on a mirror, with no reflection at its front, absorbs 15.7. With only the radiative loss of a perfect absorber with that gap, a film's efficiency would be 23.8%. That is as uncertain as the absorption near the edge.", "The shift exceeds the gap that it corrects, so the strength of the absorption near the edge is uncertain. Where that absorption is strong, the index is uncertain too, even at long wavelengths. In a magnet one shift for all transitions is crude, and those within an ion's own shell, which colour many such crystals, are missing. With Tl and Pu, spin–orbit coupling could lower the edge by anything from almost nothing to about 1.2 eV, and no value from this spectrum is corrected for that. If p, d or f levels of Tl and Pu form a band edge, spin–orbit coupling mixes them, which can brighten a weak or forbidden transition, though not one that parity forbids. r²SCAN misplaces the f levels of Pu, so the transitions from or to them are unreliable.", "The remaining notes are on the crystal's structure and ground state.", "The ground state's moments on plutonium are the spins alone, without the orbital moments that spin–orbit coupling brings. The real moments on plutonium, and their order, may be quite different, or they may vanish.", "The ground state's band edges weren't searched for again with spin–orbit coupling, so its gap with that may be too wide."]}, "run_times": {"this_property": ["HSE06 single point with band energies, 2 runs (32 atoms, 10 k-points, bands at 7 k-points, spin-polarised): 18 to 20 min each on 32 vCPUs (Intel Xeon).", "PBEsol+U single point, 2 runs (32 atoms, 4 k-points, spin-polarised): 32 to 40 s each on 4 vCPUs.", "PBEsol+U search for the lowest filling of the orbitals (32 atoms, 4 k-points, spin-polarised, light settings): 12 min on 4 vCPUs (AMD EPYC).", "r²SCAN single point with independent-particle optics, 2 runs (32 atoms, 48 k-points, spin-polarised): 2.4 min (1 k-point for the optics, 144 empty bands) and 83 min (241 empty bands, k·p interpolation between the k-points) on 16 vCPUs (Intel Xeon).", "Together these used 44 vCPU-hours."]}}